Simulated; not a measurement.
{"formula": "Pt(PO4)(OH)", "space_group": "P-1", "property": "band gap", "method": {"name": "HSE06, without phonons or spin–orbit coupling, but for the values that name the coupling", "program": "dft", "known_error": "We have no test on such crystals, and in our tests on nine compounds of Pd, Pt or Ir without moments, none an oxide, fluoride or chloride, HSE06 missed the measured gap by 0.3 eV on average, either way."}, "notes": ["If this gap lies between the filled and the empty d levels of Pt, excitations within that shell can absorb light far below it.", "The change that spin–orbit coupling makes to the gap is from HSE06 made self-consistent with it.", "Coordinates of k are in the reciprocal axes of the conventional cell."], "values": {"band_gap_eV": 3.28, "gap_type": "direct", "valence_top_at": "zone-boundary point k = (0.5, 0, 0)", "conduction_bottom_at": "zone-boundary point k = (0.5, 0, 0)", "least_direct_gap_eV": 3.28, "band_gap_with_spin_orbit_eV": 3.32, "least_direct_gap_with_spin_orbit_eV": 3.32}, "structure": {"cell": {"a": 5.146, "b": 5.221, "c": 7.169, "alpha": 107.22, "beta": 108.12, "gamma": 98.71}, "sites": [["Pt", "1a", 0, 0, 0], ["Pt", "1b", 0, 0, 0.5], ["H", "2i", 0.334, 0.9571, 0.3127], ["P", "2i", 0.3276, 0.6646, 0.7554], ["O", "2i", 0.0924, 0.6656, 0.8434], ["O", "2i", 0.1238, 0.8933, 0.2541], ["O", "2i", 0.2755, 0.3703, 0.5992], ["O", "2i", 0.3339, 0.878, 0.6416], ["O", "2i", 0.3779, 0.2504, 0.069]], "relaxed_in": "r²SCAN", "starting_structure": "a guess, made by putting other elements into another crystal's structure, and relaxing or resizing it with learned potentials"}, "ground_state": {"method": "r²SCAN", "program": "dft", "energy_above_hull_meV_per_atom": 0, "band_gap_eV": 1.98, "band_gap_with_spin_orbit_eV": 1.98, "magnetic_order": "none"}, "run_times": {"this_property": ["HSE06 single point with band energies, 2 runs (16 atoms): 30 s (36 k-points, bands at 2 k-points) and 46 s (75 k-points, bands at 9 k-points) on 16 vCPUs (Intel Xeon).", "HSE06+SOC single point with band energies (16 atoms, 36 k-points, bands at 2 k-points): 3.2 min on 16 vCPUs (Intel Xeon).", "Together these used 71 vCPU-minutes."]}}